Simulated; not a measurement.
{"material": "AlN with Ti on 4.17% of the cation sites and C on 4.17% of the anion sites, stress-free", "wanted": "its permittivity, stiffness and piezoelectric constants", "series": ["AlN with 2 X on cation sites and 2 C on anion sites, in a cell of 48 formula units, stress-free: the element X changes", "AlN with n Ti on cation sites and n C on anion sites, in a cell of 48 formula units, stress-free: the number n changes", "Wurtzites with 2 Ti on cation sites and 2 C on anion sites, in a cell of 48 formula units, stress-free: the host changes"], "method": "Plane-wave PAW DFT in our DFT code, at 0 K, in a neutral periodic cell of 48 formula units, Al46Ti2C2N46, with a smooth cutoff centred at 570 eV (510 in HSE06). Structures were searched with the learned potential PET-MAD, and relaxed on the forces of r²SCAN+rVV10. The cations are in one fixed quasi-random arrangement. Vacancies and guest anions are on the lowest sites that a search of the stress-free phase found. The cell's a and c are relaxed, and it keeps its hexagonal shape. Values in r²SCAN, PBEsol, LDA and HSE06 are each relaxed again in that functional, on its own lattice. Gaps are between the last filled and the first empty level on four k-points that include Γ, after a search for lower electronic states. Optical permittivities and Born charges are by perturbation theory, on k-points that our DFT code refines. The ions' harmonic response, the stiffness and the Berry phases are by finite differences on the k-point (¼, ¼, ¼), and in HSE06 on those four points.", "definitions": "Permittivities are relative and at fixed strain, stiffnesses are at fixed field, and piezoelectric constants are the proper ones. All are those of one domain, with no part from moving walls, hopping defects or a change of phase. Axis 3 is c, from a cation to the anion that it bonds along c, and the tensors are averaged about it. d33f = e33/C33 and e31f = e31 − e33·C13/C33 are a clamped film's, kt² = e33²/(e33² + ε₀·ε33·C33), and the sound speed is the longitudinal one at open circuit. The effective polar frequency is that at which one vibration with all the Born charges' strength would give the ions' part of the permittivity. The shifts are means along axis 3, for a field or a strain along it, and linearity is tested only there. Coordinations are Hoppe's effective ones.", "known_errors": ["Mean errors of r²SCAN+rVV10 against measurements at room temperature, with marks that were set beforehand: undoped wurtzites' stiffness, 5% on 15 values (mark 10%); undoped wurtzites' piezoelectric constants, 17% on 6 values (mark 20%); undoped wurtzites' static permittivity, 8% on 5 values (mark 15%); AlScN's stiffness, 5% on 14 values (mark 10%) and 8% on 6 changes with doping (mark 50%); AlScN's piezoelectric constants e, 10% on 11 values (mark 20%) and 22% on 2 changes with doping (mark 50%); AlScN's piezoelectric constants d, 13% on 7 values (mark 30%); d33 in wurtzite alloys other than AlScN, 57% on 4 values (mark 30%), which misses; their gain in d33, 37% on 6 changes with doping (mark 50%); AlN alloys' coupling, 36% on 7 values (mark 30%) and 65% on 2 changes with doping (mark 50%), which misses; AlN alloys' sound speed, 6% on 5 values (mark 7%) and 20% on 3 changes with doping (mark 50%); AlN alloys' static permittivity, 19% on 8 values (mark 20%); wurtzites' optical permittivity, 12% on 11 values (mark 10%) and 37% on 5 changes with doping (mark 50%), which misses.", "For AlN and its alloys alone, the sizes were off by these amounts: static permittivity −35 to +15% (9 values); constants e −13 to +24% (14 values); constants d −22 to +28% (9 values); coupling −4 to +94% (7 values); stiffness −16 to +14% (19 values); optical permittivity −6 to −3% (3 values).", "Most alloys' measured values are films' or resonators', and laboratories differ by up to about half, so that error may not all be the method's. Strained films, GaN's piezoelectric constants and hosts other than AlN, GaN and ZnO weren't checked against measurements.", "Against denser k-meshes, in three alloys, the semilocal permittivities, stiffnesses and e33 moved by 0.2% at most, and the shears' e by under 2%.", "In 8 polar cells VASP, along our DFT code's patterns of shifts, differed on average by 12.6% in the ions' part of ε33, 1.2% in e33 and 0.3% in C33.", "In 12 nitride alloys, the standard deviation between two or three quasi-random arrangements was 0 to 8% in e33, 1 to 12% in d33f and 0 to 5% in ε33."], "phases": {"wurtzite": {"static_permittivity_33": {"r²SCAN+rVV10": 10.04, "r²SCAN": 10.06, "PBEsol": 10.77, "LDA": 10.49, "HSE06": 10.04}, "static_permittivity_11": {"r²SCAN+rVV10": 8.11, "r²SCAN": 8.13, "PBEsol": 8.64, "LDA": 8.45, "HSE06": 8.06}, "optical_permittivity_33": {"r²SCAN+rVV10": 4.75, "r²SCAN": 4.73, "PBEsol": 5.18, "LDA": 5.08, "HSE06": 4.64}, "optical_permittivity_11": {"r²SCAN+rVV10": 4.41, "r²SCAN": 4.39, "PBEsol": 4.78, "LDA": 4.69, "HSE06": 4.32}, "e33_C_per_m2": {"r²SCAN+rVV10": 1.56, "r²SCAN": 1.51, "PBEsol": 1.65, "LDA": 1.71, "HSE06": 1.58}, "e31_C_per_m2": {"r²SCAN+rVV10": -0.58, "r²SCAN": -0.56, "PBEsol": -0.63, "LDA": -0.65, "HSE06": -0.58}, "e15_C_per_m2": {"r²SCAN+rVV10": -0.27, "r²SCAN": -0.26, "PBEsol": -0.3, "LDA": -0.32, "HSE06": -0.28}, "d33_pm_per_V": {"r²SCAN+rVV10": 5.7, "r²SCAN": 5.4, "PBEsol": 6.7, "LDA": 6.7, "HSE06": 5.8}, "d31_pm_per_V": {"r²SCAN+rVV10": -2.2, "r²SCAN": -2.1, "PBEsol": -2.7, "LDA": -2.7, "HSE06": -2.3}, "d15_pm_per_V": {"r²SCAN+rVV10": -2.3, "r²SCAN": -2.1, "PBEsol": -2.8, "LDA": -2.8, "HSE06": -2.3}, "d33f_pm_per_V": {"r²SCAN+rVV10": 4.31, "r²SCAN": 4.17, "PBEsol": 4.96, "LDA": 4.91, "HSE06": 4.38}, "e31f_C_per_m2": {"r²SCAN+rVV10": -1.05, "r²SCAN": -1.0, "PBEsol": -1.17, "LDA": -1.22, "HSE06": -1.07}, "thickness_coupling_kt2_percent": {"r²SCAN+rVV10": 7.0, "r²SCAN": 6.6, "PBEsol": 7.9, "LDA": 8.3, "HSE06": 7.2}, "C33_GPa": {"r²SCAN+rVV10": 363, "r²SCAN": 362, "PBEsol": 333, "LDA": 348, "HSE06": 360}, "C11_GPa": {"r²SCAN+rVV10": 397, "r²SCAN": 396, "PBEsol": 368, "LDA": 385, "HSE06": 396}, "C12_GPa": {"r²SCAN+rVV10": 143, "r²SCAN": 140, "PBEsol": 139, "LDA": 147, "HSE06": 144}, "C13_GPa": {"r²SCAN+rVV10": 110, "r²SCAN": 108, "PBEsol": 110, "LDA": 116, "HSE06": 112}, "C44_GPa": {"r²SCAN+rVV10": 120, "r²SCAN": 120, "PBEsol": 109, "LDA": 113, "HSE06": 120}, "sound_speed_along_c_km_per_s": {"r²SCAN+rVV10": 10.86, "r²SCAN": 10.85, "PBEsol": 10.49, "LDA": 10.63, "HSE06": 10.82}, "gap_eV": {"r²SCAN+rVV10": 3.82, "r²SCAN": 3.82, "PBEsol": 3.36, "LDA": 3.36, "HSE06": 4.88}, "lattice_constants_A": {"r²SCAN+rVV10": [3.122, 4.972], "r²SCAN": [3.126, 4.979], "PBEsol": [3.131, 4.98], "LDA": [3.106, 4.941], "HSE06": [3.123, 4.966]}, "what_explains_them_in_r²SCAN+rVV10": {"c_over_a": 1.592, "mean_u": 0.3828, "least_and_most_buckling_of_a_column_A": [0.56, 0.59], "volume_per_cation_site_A3": 20.99, "density_g_per_cm3": 3.305, "by_element": {"Al": {"coordination": 4.0, "bond_A": 1.895, "bader_charge_e": 2.5, "born_charge_11_33_e": [2.56, 2.73], "shift_against_N_pm_per_MV_per_cm": 0.22, "shift_against_N_pm_per_percent_of_strain": 0.96}, "Ti": {"coordination": 4.0, "bond_A": 1.939, "bader_charge_e": 1.95, "born_charge_11_33_e": [2.75, 3.58], "shift_against_N_pm_per_MV_per_cm": 0.18, "shift_against_N_pm_per_percent_of_strain": 1.12}, "N": {"coordination": 4.0, "bond_A": 1.895, "bader_charge_e": -2.47, "born_charge_11_33_e": [-2.58, -2.72]}, "C": {"coordination": 4.0, "bond_A": 1.927, "bader_charge_e": -2.59, "born_charge_11_33_e": [-2.19, -3.78], "shift_against_N_pm_per_MV_per_cm": -0.06, "shift_against_N_pm_per_percent_of_strain": -0.16}}, "vacancies'_and_guest_anions'_sites": [{"what": "C", "bonded_sites": ["Al", "Al", "Al", "Ti"], "nearest_dopant_A": 1.9}, {"what": "C", "bonded_sites": ["Al", "Al", "Al", "Ti"], "nearest_dopant_A": 1.9}], "effective_polar_frequency_11_33_per_cm": [673, 610], "ions'_part_of_the_permittivity_33": {"linear": 5.28, "between fields of ±1 MV/cm": 5.29}, "with_the_ions_clamped": {"e33_C_per_m2": -0.5, "C33_GPa": 459}, "ions'_part_of_e33_C_per_m2": {"linear": 2.06, "between strains of ±0.5%": 2.06}}}}, "changes": {"from": "AlN, stress-free", "the wurtzite phase's static permittivity along c": {"r²SCAN+rVV10": 0.89, "r²SCAN": 0.89, "PBEsol": 0.98, "LDA": 0.96, "HSE06": 0.89, "methods_agree_on_the_sign": "yes"}, "the wurtzite phase's e33, in C/m²": {"r²SCAN+rVV10": 0.05, "r²SCAN": 0.05, "PBEsol": 0.06, "LDA": 0.07, "HSE06": 0.05, "methods_agree_on_the_sign": "yes"}, "the wurtzite phase's d33 with its plane clamped, in pm/V": {"r²SCAN+rVV10": 0.39, "r²SCAN": 0.36, "PBEsol": 0.48, "LDA": 0.48, "HSE06": 0.36, "methods_agree_on_the_sign": "yes"}, "the wurtzite phase's thickness coupling kt², in %": {"r²SCAN+rVV10": 0.2, "r²SCAN": 0.2, "PBEsol": 0.3, "LDA": 0.4, "HSE06": 0.1, "methods_agree_on_the_sign": "too close to tell"}, "the wurtzite phase's C33, in GPa": {"r²SCAN+rVV10": -21, "r²SCAN": -22, "PBEsol": -21, "LDA": -23, "HSE06": -21, "methods_agree_on_the_sign": "yes"}}, "r²SCAN+rVV10_structure_of_the_wurtzite_phase": {"cell_A": [[9.367, 0.0, 0.0], [0.0, 10.816, 0.0], [0.0, 0.0, 9.944]], "fractional_positions": {"Al": "0.9998 0.0005 0.0001; 0.1661 0.2511 0.0001; 0.0008 0.1669 0.2508; 0.1664 0.4173 0.2510; 0.9989 0.0010 0.5023; 0.1650 0.2533 0.5020; 0.0008 0.1666 0.7507; 0.1661 0.4185 0.7509; 0.9997 0.4998 0.0008; 0.1663 0.7492 0.0000; 0.0020 0.6662 0.2518; 0.1651 0.9159 0.2463; 0.9988 0.5000 0.5008; 0.1652 0.7480 0.5025; 0.9993 0.6655 0.7508; 0.1640 0.9151 0.7508; 0.3329 0.0005 0.9963; 0.5003 0.2503 0.0000; 0.3325 0.1685 0.2465; 0.4986 0.4145 0.2517; 0.5012 0.2509 0.5022; 0.3330 0.1700 0.7506; 0.5000 0.4175 0.7505; 0.3333 0.5002 0.0006; 0.4988 0.7501 0.9960; 0.3310 0.6664 0.2518; 0.4998 0.9185 0.2471; 0.3337 0.5004 0.5007; 0.4989 0.7489 0.5016; 0.3328 0.6670 0.7502; 0.5023 0.9159 0.7501; 0.6672 0.0003 0.0002; 0.8336 0.2493 0.0004; 0.6668 0.1666 0.2508; 0.8350 0.4138 0.2518; 0.6690 0.9998 0.5017; 0.8339 0.2483 0.5015; 0.6663 0.1663 0.7505; 0.8339 0.4151 0.7504; 0.6671 0.4981 0.9966; 0.8349 0.7508 0.9968; 0.8348 0.9193 0.2515; 0.6675 0.4967 0.5007; 0.8359 0.7514 0.5006; 0.6679 0.6656 0.7474; 0.8336 0.9169 0.7509", "Ti": "0.3320 0.0010 0.4958; 0.6670 0.6662 0.2449", "N": "0.0002 0.0014 0.1910; 0.1657 0.2514 0.1912; 0.0015 0.1666 0.4422; 0.1661 0.4184 0.4417; 0.9981 0.0001 0.6925; 0.1653 0.2534 0.6924; 0.0004 0.1668 0.9417; 0.1665 0.4177 0.9423; 0.9993 0.5001 0.1922; 0.1665 0.7491 0.1909; 0.0015 0.6661 0.4419; 0.1603 0.9133 0.4382; 0.9990 0.4998 0.6918; 0.1646 0.7478 0.6927; 0.0000 0.6657 0.9417; 0.1650 0.9156 0.9435; 0.3322 0.0010 0.1914; 0.5004 0.2493 0.1911; 0.3325 0.1736 0.4384; 0.4992 0.4151 0.4420; 0.5012 0.2522 0.6925; 0.3330 0.1687 0.9433; 0.4993 0.4168 0.9416; 0.3337 0.5001 0.1923; 0.4937 0.7525 0.1879; 0.3309 0.6674 0.4424; 0.5041 0.9160 0.4385; 0.3333 0.5005 0.6917; 0.5006 0.7484 0.6936; 0.3327 0.6662 0.9412; 0.5015 0.9168 0.9428; 0.6674 0.0002 0.1915; 0.8339 0.2485 0.1918; 0.6664 0.1661 0.4422; 0.8347 0.4130 0.4422; 0.6691 0.9997 0.6920; 0.8336 0.2488 0.6922; 0.6667 0.1667 0.9419; 0.8343 0.4156 0.9416; 0.6670 0.4930 0.1885; 0.8397 0.7536 0.1886; 0.8352 0.9189 0.4417; 0.6677 0.4980 0.6933; 0.8348 0.7507 0.6933; 0.6673 0.6661 0.9425; 0.8335 0.9174 0.9418", "C": "0.3328 0.0005 0.6874; 0.6677 0.6657 0.4362"}}, "run_times": ["one phase's search with PET-MAD, and its r²SCAN+rVV10 relaxations in our DFT code, 2 runs (96 atoms): 568 to 1,528 s each on 8 vCPUs (AMD EPYC, Intel Xeon).", "r²SCAN+rVV10 relaxations and responses to fields and strains, for 1 phase, in our DFT code (96 atoms): 1,123 s on 16 vCPUs (Intel Xeon).", "the phases relaxed again in r²SCAN, in our DFT code, with steps from PET-MAD (96 atoms): 68 s on 8 vCPUs (Intel Xeon).", "r²SCAN relaxations and responses to fields and strains, for 1 phase, in our DFT code (96 atoms): 484 s on 16 vCPUs (Intel Xeon).", "the phases relaxed again in PBEsol, in our DFT code, with steps from PET-MAD (96 atoms): 44 s on 8 vCPUs (AMD EPYC).", "PBEsol relaxations and responses to fields and strains, for 1 phase, in our DFT code (96 atoms): 523 s on 16 vCPUs (AMD EPYC).", "the phases relaxed again in LDA, in our DFT code, with steps from PET-MAD (96 atoms): 34 s on 8 vCPUs (AMD EPYC).", "LDA relaxations and responses to fields and strains, for 1 phase, in our DFT code (96 atoms): 477 s on 16 vCPUs (Intel Xeon 6975P-C).", "HSE06 relaxations and responses to fields and strains, for 1 phase, in our DFT code (96 atoms): 117 s on one H100."]}